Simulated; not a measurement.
{"formula": "Tl2Sn2Si2O7", "space_group": "P-3m1", "property": "spin–orbit splittings at the band edges", "method": {"name": "r²SCAN with spin–orbit coupling", "program": "dft", "known_error": "In our tests on 11 semiconductors with no atom heavier than tellurium, r²SCAN's split-off energies were typically 5% under the measured ones (in Carrier and Wei, arXiv:cond-mat/0403409), while its gaps are usually too narrow, and its spin splittings have had only one test against measurement (Sakano et al., arXiv:1205.3005)."}, "notes": ["The bands, and so the gap, were made self-consistent with spin–orbit coupling, with no atom moved.", "The crystal has an inversion, which with time reversal keeps every level twofold, so no band's spins are split.", "The remaining notes are on the crystal's structure and ground state.", "The gap in r²SCAN is typically 20 to 30% too narrow, by our tests."], "values": {"r²SCAN_gap_without_the_coupling_eV": 2.63, "r²SCAN_gap_with_the_coupling_eV": 2.56, "valence_top_at": "Γ", "conduction_bottom_at": "K", "valence_spin_splitting_meV": 0, "valence_spin_splitting_coefficient_α_eV_Å": 0, "conduction_spin_splitting_meV": 0, "conduction_spin_splitting_coefficient_α_eV_Å": 0}, "structure": {"cell": {"a": 5.601, "c": 7.995}, "sites": [["Tl", "2d", "1/3", "2/3", 0.4006], ["Sn", "2d", "1/3", "2/3", 0.8833], ["Si", "2c", 0, 0, 0.2047], ["O", "1a", 0, 0, 0], ["O", "6i", 0.1592, 0.8408, 0.7308]], "relaxed_in": "r²SCAN", "starting_structure": "a calculated one, made by putting other elements into a structure from the Materials Project or the Crystallography Open Database and relaxing it with the learned potential PET-OMat"}, "ground_state": {"method": "r²SCAN", "program": "dft", "energy_above_hull_meV_per_atom": 0, "magnetic_order": "none"}, "notes_on_the_results": {"notes": ["Without the coupling, neither edge is a threefold level that lies clear of the other bands, so no split-off energy is given."]}, "run_times": {"this_property": ["r²SCAN+SOC single point with band energies (13 atoms, 48 k-points, with a search for the band edges over many further k-points): 13 s on 16 vCPUs (Intel Xeon)."]}}